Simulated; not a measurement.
{"formula": "ScHfZrRh", "space_group": "P4mm", "property": "plasma frequency and Fermi velocity", "method": {"name": "r²SCAN", "program": "The DFT code and BoltzTraP2 26.3.1", "known_error": "In our tests on 28 metals, its plasma frequencies missed the measured ones by 13% in the median and were mostly too high, most of all in the magnets Fe and FeSn, at 1.7 and 2.6 times the measured."}, "notes": ["BoltzTraP2 interpolated the bands from 228 irreducible k-points. The sums over the Fermi surface are at 300 K, without spin–orbit coupling. The plasma frequency is Drude's, unscreened. All electrons are taken to have one mean free path λ, which isn't calculated. Correlations that make electrons heavier are left out.", "These are the figures of the magnetic order that is given, and can change much with that order."], "caution": "The crystal's structure or ground state is in some doubt; see the notes after the results.", "structure": {"cell": {"a": 3.265, "c": 7.559}, "sites": [["Sc", "1a", 0, 0, 0], ["Hf", "1a", 0, 0, 0.42], ["Zr", "1b", 0.5, 0.5, 0.6943], ["Rh", "1b", 0.5, 0.5, 0.2107]], "relaxed_in": "r²SCAN", "starting_structure": "a calculated one from the Alexandria database"}, "values": {"plasma_frequency_eV": 3.84, "rms_fermi_velocity_1e5_m_per_s": 3.83, "resistivity_times_mean_free_path_1e-16_ohm_m2": 13.5, "lowest_plasma_frequency_eV": 3.21, "highest_plasma_frequency_eV": 4.12, "resistivity_times_mean_free_path_along_best_axis_1e-16_ohm_m2": 12.1, "resistivity_times_mean_free_path_along_worst_axis_1e-16_ohm_m2": 17.6, "spin_polarisation_of_current_percent": 16}, "ground_state": {"method": "r²SCAN", "program": "dft", "energy_above_hull_meV_per_atom": 64, "magnetic_order": "ferromagnetic", "kind_of_order_is_decided_in_this_method": false}, "notes_on_the_results": {"notes": ["The plasma frequency is 4.12 eV in the ab plane and 3.21 along c, with a root mean square of 3.84.", "The resistivity times λ is 12.1 × 10⁻¹⁶ Ω m² in the ab plane and 17.6 along c, with a harmonic mean of 13.5.", "The mean plasma frequency is 2.92 eV for the majority spin and 2.50 eV for the minority spin, which add in squares. In these sums the two spins have 0.46 and 0.31 states per eV and atom, with root-mean-square velocities of 3.76 and 3.94 × 10⁵ m/s. With one relaxation time, the current's spin polarisation is 16%, in favour of the majority spin.", "The remaining notes are on the crystal's structure and ground state.", "The magnetic order is undecided, since the lowest states are too close to rank with confidence. DFT often gives a metal weak moments that the real one lacks, so this one's may not be real."]}, "run_times": {"this_property": ["r²SCAN single point with band energies, 3 runs (4 atoms, 2,700 k-points, spin-polarised): from 25 s (bands at 320 k-points) to 29 s (bands at 228 k-points) on 16 vCPUs (AMD EPYC), summing to 82 s.", "BoltzTraP2, band interpolation and Boltzmann transport, 2 runs (4 atoms, 10 bands): 6 s (98 irreducible k-points) and 6 s (228 irreducible k-points) on 4 vCPUs (AMD EPYC).", "Together these used 23 vCPU-minutes."]}}